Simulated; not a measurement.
{"formula": "BaWF5", "space_group": "C2/c", "property": "band gap", "method": {"name": "HSE06, without phonons or spin–orbit coupling", "program": "dft", "known_error": "In our one test on a magnet of a 4d or 5d metal HSE06's gap was about 2 eV wider than the measured one, and in 44 magnetic insulators of 3d metals it missed by 0.7 eV on average."}, "notes": ["Excitations within a partly filled d shell can absorb light far below this gap.", "Spin–orbit coupling, which is left out, may change this gap.", "An atomic sphere holds only a third to three quarters of a 4d or 5d ion's spin.", "Coordinates of k are in the reciprocal axes of the conventional cell.", "The remaining notes are on the crystal's structure and ground state.", "The gap in r²SCAN+U may be too narrow, but a U on Mo or W can also open a gap in a crystal that is really a metal.", "The magnetic orders were compared without spin–orbit coupling, which is strong on W, and can change which is lowest.", "r²SCAN+U can choose the wrong magnetic order, or give one to a crystal that really has none."], "caution": "The crystal's structure or ground state is in some doubt; see the notes after the results.", "structure": {"cell": {"a": 10.052, "b": 7.317, "c": 8.261, "beta": 114.71}, "sites": [["Ba", "4e", 0, 0.4583, 0.25], ["W", "4a", 0, 0, 0], ["F", "4e", 0, 0.0737, 0.25], ["F", "8f", 0.0097, 0.2822, 0.9743], ["F", "8f", 0.2232, 0.0234, 0.6134]], "relaxed_in": "r²SCAN+U (U = 3 eV on W)", "starting_structure": "a calculated one from the Alexandria database"}, "values": {"band_gap_eV": 3.06, "gap_type": "indirect", "valence_top_at": "zone-boundary point k = (1, 0, −0.5)", "conduction_bottom_at": "Γ", "least_direct_gap_eV": 3.1, "least_direct_gap_at": "Γ", "band_gap_with_spin_orbit_eV": null, "sizes_of_the_largest_moments_within_atomic_spheres_μB": {"W": 1.46}}, "ground_state": {"method": "r²SCAN+U", "program": "dft", "energy_above_hull_meV_per_atom": 109, "band_gap_eV": 3.29, "band_gap_with_spin_orbit_eV": 3.26, "magnetic_order": "antiferromagnetic"}, "notes_on_the_results": {"notes": ["HSE06 with spin–orbit coupling isn't set up here for magnets. The change that the coupling makes in r²SCAN+U would leave a gap of 3.04 eV, but what it does to this partly filled shell there needn't hold in HSE06.", "The remaining notes are on the crystal's structure and ground state.", "Another structure of this formula, one built by analogy with a form of BaCrF₅, in space group P2_12_12_1, lies 48 meV per atom below the crystal.", "The lowest calculated mixture of competing phases rests on the fitted energy of W, with which that metal's compounds are usually off by 0.1 eV for each of its atoms, and seldom by over 0.3. Alloys and other metal-rich compounds of W are left out in r²SCAN+U, and one of them might lower the mixture."]}, "run_times": {"this_property": ["HSE06 single point with band energies (14 atoms, 18 k-points, bands at 4 k-points, spin-polarised): 19 s on 16 vCPUs (AMD EPYC).", "PBEsol+U single point (14 atoms, 12 k-points, spin-polarised): 9 s on 4 vCPUs (AMD EPYC).", "HSE06 single point (14 atoms, 18 k-points, spin-polarised): 14 s on 16 vCPUs (AMD EPYC).", "Together these used 9.4 vCPU-minutes."]}}